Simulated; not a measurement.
{"formula": "CaSc2Cu9", "space_group": "R-3m", "property": "plasma frequency and Fermi velocity", "method": {"name": "r²SCAN", "program": "The DFT code and BoltzTraP2 26.3.1", "known_error": "In our tests on 28 metals, its plasma frequencies missed the measured ones by 13% in the median and were mostly too high, most of all in the magnets Fe and FeSn, at 1.7 and 2.6 times the measured."}, "notes": ["BoltzTraP2 interpolated the bands from 826 irreducible k-points. The sums over the Fermi surface are at 300 K, without spin–orbit coupling. The plasma frequency is Drude's, unscreened. All electrons are taken to have one mean free path λ, which isn't calculated. Correlations that make electrons heavier are left out."], "structure": {"cell": {"a": 5.021, "c": 24.202}, "sites": [["Ca", "3a", 0, 0, 0], ["Sc", "6c", 0, 0, 0.1439], ["Cu", "3b", 0, 0, 0.5], ["Cu", "6c", 0, 0, 0.3328], ["Cu", "18h", 0.1657, 0.8343, 0.2488]], "relaxed_in": "r²SCAN", "starting_structure": "a calculated one from the Alexandria database"}, "values": {"plasma_frequency_eV": 4.44, "rms_fermi_velocity_1e5_m_per_s": 4.16, "resistivity_times_mean_free_path_1e-16_ohm_m2": 11.5, "lowest_plasma_frequency_eV": 4.37, "highest_plasma_frequency_eV": 4.57, "resistivity_times_mean_free_path_along_best_axis_1e-16_ohm_m2": 11.0, "resistivity_times_mean_free_path_along_worst_axis_1e-16_ohm_m2": 11.8}, "ground_state": {"method": "r²SCAN", "program": "dft", "energy_above_hull_meV_per_atom": 22, "magnetic_order": "none"}, "notes_on_the_results": {"notes": ["The plasma frequency is 4.37 eV in the ab plane and 4.57 along c, with a root mean square of 4.44. On their own k-mesh, these sums have 0.64 states per eV and atom at the Fermi level.", "The resistivity times λ is 11.8 × 10⁻¹⁶ Ω m² in the ab plane and 11.0 along c, with a harmonic mean of 11.5."]}, "run_times": {"this_property": ["r²SCAN single point with band energies (12 atoms, 256 k-points, bands at 58 k-points): 24 s on 4 vCPUs (AMD EPYC).", "r²SCAN single point with band energies, 7 runs (12 atoms, 256 k-points): from 11 s (bands at 132 k-points) to 24 s (bands at 320 k-points) on 16 vCPUs, summing to 2.1 min.", "BoltzTraP2, band interpolation and Boltzmann transport, 4 runs (12 atoms, 8 bands): from 4 s (58 irreducible k-points) to 11 s (826 irreducible k-points) on 4 vCPUs (AMD EPYC), summing to 26 s.", "Together these used 37 vCPU-minutes."]}}